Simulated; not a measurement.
{"formula": "C15H15Cl2N3O4", "space_group": "P-1", "property": "electric field gradients and quadrupole couplings", "method": {"name": "r²SCAN+rVV10", "program": "dft", "known_error": "In our tests on 74 crystals, 83 quadrupole couplings of various elements lay typically 10% from the measured ones, and within 25% four times in five, though small ones can be far off."}, "notes": ["The gradients are for atoms at rest. Vzz is the tensor's principal value of largest size. A coupling is the size of eQVzz/h, for the isotope's tabulated quadrupole moment Q (Stone, IAEA, INDC(NDS)-0833, 2021). A site's number counts its element's sites in the structure's order.", "Our tests had no ²H, and no ¹⁴N in a molecule. Where water or a CH₃, NH₃ or NH₄ group turns, a measured coupling is an average, and can be far smaller.", "The remaining notes are on the crystal's structure and ground state.", "In a crystal of molecules, the gap in r²SCAN+rVV10 was typically 35 to 45% narrower than by G₀W₀ in our tests."], "caution": "Some of these results are doubtful; see the notes after them.", "values": {"sites": {"C1": {"Vzz_1e21_V_per_m2": 4.95, "asymmetry": 0.09}, "C2": {"Vzz_1e21_V_per_m2": 1.17, "asymmetry": 0.2}, "C3": {"Vzz_1e21_V_per_m2": -3.03, "asymmetry": 0.42}, "C4": {"Vzz_1e21_V_per_m2": 3.19, "asymmetry": 0.8}, "C5": {"Vzz_1e21_V_per_m2": 2.0, "asymmetry": 0.21}, "C6": {"Vzz_1e21_V_per_m2": 0.44, "asymmetry": 0.12}, "C7": {"Vzz_1e21_V_per_m2": 1.86, "asymmetry": 0.8}, "C8": {"Vzz_1e21_V_per_m2": -2.99, "asymmetry": 0.46}, "C9": {"Vzz_1e21_V_per_m2": -3.04, "asymmetry": 0.45}, "C10": {"Vzz_1e21_V_per_m2": 4.44, "asymmetry": 0.25}, "C11": {"Vzz_1e21_V_per_m2": 3.46, "asymmetry": 0.66}, "C12": {"Vzz_1e21_V_per_m2": -3.12, "asymmetry": 0.99}, "C13": {"Vzz_1e21_V_per_m2": 2.06, "asymmetry": 0.36}, "C14": {"Vzz_1e21_V_per_m2": 4.71, "asymmetry": 0.12}, "C15": {"Vzz_1e21_V_per_m2": 2.37, "asymmetry": 0.15}, "H1": {"Vzz_1e21_V_per_m2": 2.66, "asymmetry": 0.11, "isotope": "2H", "quadrupole_coupling_size_MHz": 0.184, "highest_NQR_line_MHz": 0.143}, "H2": {"Vzz_1e21_V_per_m2": 2.74, "asymmetry": 0.03, "isotope": "2H", "quadrupole_coupling_size_MHz": 0.189, "highest_NQR_line_MHz": 0.143}, "H3": {"Vzz_1e21_V_per_m2": 2.83, "asymmetry": 0.08, "isotope": "2H", "quadrupole_coupling_size_MHz": 0.196, "highest_NQR_line_MHz": 0.151}, "H4": {"Vzz_1e21_V_per_m2": 2.85, "asymmetry": 0.04, "isotope": "2H", "quadrupole_coupling_size_MHz": 0.197, "highest_NQR_line_MHz": 0.149}, "H5": {"Vzz_1e21_V_per_m2": 2.89, "asymmetry": 0.08, "isotope": "2H", "quadrupole_coupling_size_MHz": 0.2, "highest_NQR_line_MHz": 0.154}, "H6": {"Vzz_1e21_V_per_m2": 2.79, "asymmetry": 0.1, "isotope": "2H", "quadrupole_coupling_size_MHz": 0.193, "highest_NQR_line_MHz": 0.15}, "H7": {"Vzz_1e21_V_per_m2": 3.43, "asymmetry": 0.17, "isotope": "2H", "quadrupole_coupling_size_MHz": 0.237, "highest_NQR_line_MHz": 0.188}, "H8": {"Vzz_1e21_V_per_m2": 2.97, "asymmetry": 0.09, "isotope": "2H", "quadrupole_coupling_size_MHz": 0.206, "highest_NQR_line_MHz": 0.159}, "H9": {"Vzz_1e21_V_per_m2": 2.83, "asymmetry": 0.03, "isotope": "2H", "quadrupole_coupling_size_MHz": 0.196, "highest_NQR_line_MHz": 0.148}, "H10": {"Vzz_1e21_V_per_m2": 2.74, "asymmetry": 0.09, "isotope": "2H", "quadrupole_coupling_size_MHz": 0.19, "highest_NQR_line_MHz": 0.147}, "H11": {"Vzz_1e21_V_per_m2": 2.79, "asymmetry": 0.09, "isotope": "2H", "quadrupole_coupling_size_MHz": 0.193, "highest_NQR_line_MHz": 0.149}, "H12": {"Vzz_1e21_V_per_m2": 2.8, "asymmetry": 0.08, "isotope": "2H", "quadrupole_coupling_size_MHz": 0.194, "highest_NQR_line_MHz": 0.149}, "H13": {"Vzz_1e21_V_per_m2": 2.5, "asymmetry": 0.08, "isotope": "2H", "quadrupole_coupling_size_MHz": 0.173, "highest_NQR_line_MHz": 0.133}, "H14": {"Vzz_1e21_V_per_m2": 2.72, "asymmetry": 0.09, "isotope": "2H", "quadrupole_coupling_size_MHz": 0.188, "highest_NQR_line_MHz": 0.146}, "H15": {"Vzz_1e21_V_per_m2": 2.94, "asymmetry": 0.07, "isotope": "2H", "quadrupole_coupling_size_MHz": 0.203, "highest_NQR_line_MHz": 0.156}, "O1": {"Vzz_1e21_V_per_m2": 16.9, "asymmetry": 0.55, "isotope": "17O", "quadrupole_coupling_size_MHz": 10.4, "highest_NQR_line_MHz": 2.98}, "O2": {"Vzz_1e21_V_per_m2": 17.7, "asymmetry": 0.66, "isotope": "17O", "quadrupole_coupling_size_MHz": 10.9, "highest_NQR_line_MHz": 3.06}, "O3": {"Vzz_1e21_V_per_m2": 17.1, "asymmetry": 0.56, "isotope": "17O", "quadrupole_coupling_size_MHz": 10.6, "highest_NQR_line_MHz": 3.01}, "O4": {"Vzz_1e21_V_per_m2": -15.8, "asymmetry": 0.09, "isotope": "17O", "quadrupole_coupling_size_MHz": 9.76, "highest_NQR_line_MHz": 2.92}, "N1": {"Vzz_1e21_V_per_m2": -7.12, "asymmetry": 0.42, "isotope": "14N", "quadrupole_coupling_size_MHz": 3.52, "highest_NQR_line_MHz": 3.01}, "N2": {"Vzz_1e21_V_per_m2": -6.68, "asymmetry": 0.38, "isotope": "14N", "quadrupole_coupling_size_MHz": 3.3, "highest_NQR_line_MHz": 2.79}, "N3": {"Vzz_1e21_V_per_m2": -7.91, "asymmetry": 0.34, "isotope": "14N", "quadrupole_coupling_size_MHz": 3.91, "highest_NQR_line_MHz": 3.26}, "Cl1": {"Vzz_1e21_V_per_m2": 36.0, "asymmetry": 0.11, "Vzz_axis": "towards a neighbouring C", "isotope": "35Cl", "quadrupole_coupling_size_MHz": 71.1, "highest_NQR_line_MHz": 35.6}, "Cl2": {"Vzz_1e21_V_per_m2": 35.4, "asymmetry": 0.08, "Vzz_axis": "towards a neighbouring C", "isotope": "35Cl", "quadrupole_coupling_size_MHz": 69.9, "highest_NQR_line_MHz": 35.0}}}, "structure": {"cell": {"a": 8.256, "b": 9.583, "c": 11.783, "alpha": 84.47, "beta": 68.86, "gamma": 65.98}, "sites": [["C", "2i", 0.1065, 0.1932, 0.171], ["C", "2i", 0.1785, 0.5465, 0.5254], ["C", "2i", 0.199, 0.4007, 0.1079], ["C", "2i", 0.2021, 0.0833, 0.6014], ["C", "2i", 0.2159, 0.97, 0.5295], ["C", "2i", 0.239, 0.5182, 0.1357], ["C", "2i", 0.2479, 0.469, 0.9145], ["C", "2i", 0.2665, 0.1978, 0.55], ["C", "2i", 0.2835, 0.6075, 0.0395], ["C", "2i", 0.3044, 0.4246, 0.5847], ["C", "2i", 0.3103, 0.4973, 0.6923], ["C", "2i", 0.2994, 0.9696, 0.4038], ["C", "2i", 0.3562, 0.1911, 0.4241], ["C", "2i", 0.3527, 0.8224, 0.9644], ["C", "2i", 0.3724, 0.077, 0.3513], ["H", "2i", -0.0165, 0.2408, 0.1428], ["H", "2i", 0.0348, 0.6009, 0.591], ["H", "2i", 0.0753, 0.1367, 0.2556], ["H", "2i", 0.1743, 0.4973, 0.4475], ["H", "2i", 0.1664, 0.8823, 0.5712], ["H", "2i", 0.2268, 0.1121, 0.0999], ["H", "2i", 0.2151, 0.3481, 0.7987], ["H", "2i", 0.2365, 0.538, 0.2252], ["H", "2i", 0.2362, 0.6328, 0.4928], ["H", "2i", 0.2138, 0.9049, 0.9653], ["H", "2i", 0.4167, 0.2727, 0.3817], ["H", "2i", 0.4281, 0.8804, 0.9861], ["H", "2i", 0.4505, 0.3745, 0.5201], ["H", "2i", 0.4324, 0.761, 0.8754], ["H", "2i", 0.4415, 0.0723, 0.2536], ["O", "2i", 0.1535, 0.312, 0.1978], ["O", "2i", 0.2377, 0.3061, 0.6292], ["O", "2i", 0.3299, 0.7191, 0.0592], ["O", "2i", 0.3653, 0.6006, 0.6749], ["N", "2i", 0.2055, 0.3723, 0.9977], ["N", "2i", 0.2492, 0.4377, 0.8016], ["N", "2i", 0.2845, 0.5869, 0.929], ["Cl", "2i", 0.1112, 0.0813, 0.7584], ["Cl", "2i", 0.3133, 0.8332, 0.3097]], "relaxed_in": "r²SCAN+rVV10", "starting_structure": "a measured one from the Crystallography Open Database"}, "ground_state": {"method": "r²SCAN+rVV10", "program": "dft", "energy_above_hull_meV_per_atom": 303, "magnetic_order": "none"}, "notes_on_the_results": {"notes": ["By Löwdin's projections, Cl1's p orbital along the axis of Vzz holds 1.27 electrons, and the two across it 1.93 each on average; Cl2's p orbital along the axis of Vzz holds 1.27 electrons, and the two across it 1.94 each on average. These counts move charge from anions to cations, so they compare only between sites with like neighbours, and to about 0.03 electron. In our tests such counts followed large changes of a gradient, but not always those of about 10%.", "Where the asymmetry is near 1, Vzz's sign and axis say little.", "The remaining notes are on the crystal's structure and ground state.", "The crystal's relaxation moved far from the starting structure.", "Its volume ends 9% smaller than in the measured structure from which it began. The calculation leaves out thermal and zero-point expansion."]}, "run_times": {"this_property": ["r²SCAN+rVV10 single point with electric field gradients (78 atoms, 60 k-points): 67 s on 16 vCPUs (Intel Xeon).", "r²SCAN+rVV10 single point (78 atoms, 60 k-points): 42 s on 16 vCPUs (AMD EPYC).", "Together these used 29 vCPU-minutes."]}}